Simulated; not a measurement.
{"film": "amorphous InGaZnO₄", "defect": "one added H", "method": "Plane-wave PAW DFT in VASP 6.6.1, with the potentials In_d, Ga_d_GW, Zn, O and H, at 450 eV, in a periodic amorphous cell of about 72 metal atoms, made self-consistent at the one k-point (¼, ¼, ¼). Each run begins with a rough one in PBEsol, which in a charged cell gives a BRMIX warning, as it starts from neutral atoms. Every run is a single point at a structure that r²SCAN relaxed in our DFT code, in a cell that a learned potential had quenched. A defect's structure is a minimum from a search about one site. It needn't be the lowest there, nor its charge the stable one. The cell has one defect for about 100 O, and a uniform background cancels any charge. Its O are matched to the perfect film's by the least movement, which also names any vacant site, and a distance from the defect is from the nearest of that site and its H. r²SCAN and LAK are meta-GGAs, and HSE06 is a screened hybrid. A shift is a core electron's binding energy, as XPS sees it, less its element's mean in the perfect cell. An initial-state shift has no hole, and is that of the depth of r²SCAN's 1s level, for the metals too. A shift with the hole comes from the cost in total energy of taking an electron from one atom's O 1s, In 3d, Ga 2p or Zn 2p shell and out of the cell, while the valence electrons relax, without spin, and the atoms and the other core electrons are held. That cost less the 1s level's depth is set against its mean over eight O, or two atoms of that metal, drawn at random from the perfect cell, and the difference is added to the initial-state shift. A defect's cell is aligned with the perfect one on the levels of the half of the atoms that lie furthest from the defect. The atoms described are any hydroxyl's O, the nearest metal to any H on metal and, where electrons are trapped, the nearby metal or pair of metals whose spheres gain most s electrons in r²SCAN. Beside an H, those must also match the metals that hold the electrons in our DFT code. If that leaves no O or no metal, the most changed one is added, which is that within 4 Å whose 1s level the defect moves most, up or down. In, Ga and Zn count as bonded to O within 2.65, 2.35 and 2.5 Å, and to H within 2.45, 2.2 and 2.25, and H to O within 1.3.", "film's_making": "The film is modelled by 8 cubic, periodic and stoichiometric cells of 168 atoms, with no surface and no hydrogen of their own. A learned potential cooled each from a melt, at 10 K/ps from 1,900 to 700 K, at no pressure. r²SCAN relaxed the cells to zero pressure, though a cube keeps a shear stress of about 1 GPa, and aged them: it put a vacancy (neutral, and +2) or a proton at each O, or a hydride beside each metal atom, relaxed, undid that and relaxed again, and kept any form that was over 0.04 eV lower with no O–O or metal–metal bond. A wider search can still find lower ones. A sputtered or ALD film isn't made so, and its structure may differ.", "known_errors": "An initial-state shift can have the wrong sign beside a defect: in our first 450 or so defects, r²SCAN's hole added 0.4 to 1.0 eV at a hydroxyl, and took 0.3 to 1.0 eV from a metal with trapped electrons, 0.2 ± 0.1 from a hydride's metal and 0.1 ± 0.2 from an O beside a vacancy. Beside a charged defect that was alone, with no free carriers, the shifts would be roughly 0.2 eV higher for each positive charge and lower for each negative one, which can be 100% of them, and that isn't added. The few drawn atoms leave the zero of the shifts with a hole unsure by about 0.04 eV, or 8% of a shift of 0.5 eV. In five defects' cells, a cutoff of 600 eV or four k-points moved r²SCAN's shifts by at most 0.01 eV, or 2% of their mean size. Between gases, such shifts were within about 5% of those of PySCF with all electrons, though each metal had only two or three gases. No larger cell was tried, and no second code has repeated a film.", "lab_check": "Against hydroxyls' measured O 1s shifts in eight crystalline hydroxides and oxyhydroxides, r²SCAN's were 14% (0.16 eV) off on average, mostly too small, which passes our bar of 25%. LAK's and HSE06's were 12% off. In amorphous InGaZnO₄, ZnGa₂O₄ and ZnAl₂O₄, seven separations of O 1s from a metal's line, less the same in that metal's own oxide, were 92% (0.23 eV) off in r²SCAN, which misses that bar, though the sources themselves scatter by 0.1 to 0.3 eV. The shifts of metal–metal bonds in GaSe and InSe had the right sign and were 33% too small, but are too few for a test. No shift at a vacancy or a hydride was checked.", "series": "XPS shifts: added H atoms in amorphous InGaZnO₄", "cell": {"name": "cell 1, site 119", "atoms_with_no_defect": "In24 Ga24 Zn24 O96", "side_Å": 12.93, "film's_density_g/cm³": 5.84}, "charge": "+1", "hydrogen_is": "a hydroxyl", "atoms_within_4_Å_of_the_defect_or_described_below,_by_their_numbers_in_this_cell,_xyz_in_Å": "H 168: 0.00 0.00 0.00; O 82: 0.74 -0.63 -0.05; O 99: -1.62 0.37 0.94; In 18: 0.21 -2.32 1.08; Ga 26: -0.75 0.37 2.56; O 132: -1.40 -0.78 -2.18; Zn 67: 2.61 -0.54 0.45; Zn 64: 1.08 2.18 -1.48; O 95: 1.53 0.60 -2.34; O 148: 0.77 1.42 2.53; Ga 38: 0.22 -0.51 -2.97; O 119: -1.72 -2.49 0.26; Ga 37: -2.83 -1.07 0.70; O 157: -0.57 2.98 -1.00; O 80: -0.28 -1.38 2.94; Zn 58: -2.26 2.23 0.79; O 117: 2.27 -2.46 1.11; In 5: -2.91 0.68 -2.08; O 136: 3.46 0.86 1.30; Ga 44: 2.53 0.93 2.92; O 123: -1.41 1.60 -3.38", "atoms": [{"line": "O 1s of atom 82", "is": "a hydroxyl's O", "neighbours_(and_how_many_O_each_metal_has)": "Zn at 1.94 Å (4 O), In at 2.09 Å (5 O); H at 0.972 Å", "from_the_defect_Å": 0.97, "in_the_perfect_film": "Ga at 1.86 Å (4 O), Zn at 1.95 Å (4 O), In at 2.10 Å (5 O)", "moved_from_there_Å": 0.48, "initial-state_shift_in_r²SCAN_eV": 0.32, "of_which_the_change_from_the_perfect_film_eV": 0.51, "shift_with_the_hole_eV": {"r²SCAN": 1.06, "LAK": 1.2, "HSE06": 1.08}}, {"line": "Ga 2p of atom 44", "is": "the most changed metal within 4 Å", "neighbours": "O at 1.83, 1.85, 1.86 and 1.87 Å; nearest metal Zn at 2.88 Å", "from_the_defect_Å": 3.97, "in_the_perfect_film": "O at 1.85, 1.89, 1.90, 1.91 and 2.19 Å; nearest metal Zn at 2.93 Å", "moved_from_there_Å": 0.05, "initial-state_shift_in_r²SCAN_eV": -0.21, "of_which_the_change_from_the_perfect_film_eV": 0.23, "shift_with_the_hole_eV": {"r²SCAN": -0.17, "LAK": -0.15, "HSE06": -0.16}}], "other_atoms_within_4_Å": {"columns": "the atom (and its neighbours), its distance from the defect in Å, its initial-state shift in r²SCAN, and the change in that from the perfect film, in eV", "rows": ["O 99 (Ga2Zn) 1.91 0.48 0.37", "In 18 (5 O) 2.57 0.30 0.04", "Ga 26 (4 O) 2.69 0.37 0.22", "O 132 (In2Ga) 2.70 -0.21 0.18", "Zn 67 (4 O) 2.71 0.11 0.05", "Zn 64 (3 O) 2.84 0.66 -0.15", "O 95 (InGaZn, was InGaZn2) 2.86 0.35 -0.55", "O 148 (Ga2Zn) 3.00 0.55 0.34", "Ga 38 (4 O) 3.02 0.00 -0.04", "O 119 (In2Ga) 3.04 0.04 0.03", "Ga 37 (4 O) 3.11 0.00 0.15", "O 157 (GaZn2) 3.19 -0.05 -0.02", "O 80 (InGa2) 3.26 0.59 0.16", "Zn 58 (4 O) 3.27 0.00 0.07", "O 117 (In2Zn2) 3.53 0.20 0.12", "In 5 (5 O) 3.65 -0.01 0.06", "O 136 (InGaZn) 3.80 -0.47 0.26", "O 123 (InGaZn) 3.99 -0.12 0.16"]}, "initial-state_shifts_in_r²SCAN_of_the_cell's_95_O_other_than_a_hydroxyl's": {"mean_change_from_the_perfect_film_of_the_10_within_4_Å_eV": 0.11, "greatest_eV": {"here": 0.82, "at_the_same_sites_in_the_perfect_film": 0.9}, "number_over_+0.8_eV": {"here": 1, "at_the_same_sites_in_the_perfect_film": 1}}, "rough_addition_to_the_shifts_beside_the_defect_if_it_were_alone,_with_no_background_or_free_carriers,_as_a_point_charge_in_the_film's_calculated_static_permittivity_eV": 0.2, "mean_seconds_for_one_hole_on_16_vCPUs,_with_the_last_two_starting_from_r²SCAN's_orbitals": {"the start in PBEsol": 322, "r²SCAN": 562, "LAK": 616, "HSE06": 3432}, "run_times": ["r²SCAN ground state, with core levels and field gradients, in VASP, 2 runs (168 to 169 atoms): 577 to 748 s each on 16 vCPUs (AMD EPYC).", "single points with a core hole in r²SCAN, then LAK, then HSE06, in VASP, 2 runs (169 atoms): 4,804 to 5,063 s each on 16 vCPUs (AMD EPYC).", "LAK ground state, with core levels and field gradients, in VASP (169 atoms): 745 s on 16 vCPUs (AMD EPYC).", "HSE06 ground state, with core levels and field gradients, in VASP (169 atoms): 4,001 s on 16 vCPUs (AMD EPYC)."]}